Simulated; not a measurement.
{"formula": "HfGa2Al3", "space_group": "P-4m2", "property": "Bader charges", "method": {"name": "r²SCAN, with Bader's analysis of the density", "program": "our DFT code", "known_error": "In our tests on over 100 crystals, our DFT code's and VASP's mean charges of an element differed by 0.01 e in the median, and by about 0.3 e at most, in perchlorates, where our DFT code's match a calculation with all the electrons."}, "notes": ["Sites are numbered by element in the order of the structure's list, and are given only where an element's atoms differ by 0.05 e or more.", "A Bader charge is not an oxidation state: in a salt it's usually smaller, and in an alloy it also counts how the atoms share the space.", "Our own script averages the atoms' charges, and gives any maximum of the density on a bond between two like atoms of a non-metal or metalloid to those atoms.", "Electrons between the atoms, as in an electride, count as an atom's unless the density has a maximum there.", "The values leave out spin–orbit coupling."], "structure": {"cell": {"a": 4.035, "c": 6.561}, "sites": [["Hf", "1a", 0, 0, 0], ["Ga", "2g", 0, 0.5, 0.2998], ["Al", "1b", 0.5, 0.5, 0], ["Al", "2g", 0, 0.5, 0.6839]], "relaxed_in": "r²SCAN", "starting_structure": "a calculated one from the Alexandria database"}, "values": {"mean_charges_e": {"Hf": 0.92, "Ga": -1.18, "Al": 0.48}, "charges_of_unlike_sites_e": {"Al1": 0.2, "Al2": 0.62}, "mean_basin_volumes_Å3": {"Hf": 16.0, "Ga": 23.7, "Al": 14.5}}, "ground_state": {"method": "r²SCAN", "program": "our DFT code", "energy_above_hull_meV_per_atom": 76, "magnetic_order": "none"}, "run_times": {"this_property": ["Our DFT code, r²SCAN single point with Bader charges (6 atoms, 810 k-points): 11 s on 4 vCPUs (AMD EPYC)."]}}